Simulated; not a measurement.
{"formula": "YPt7Sb2P2", "space_group": "I4/mmm", "property": "Bader charges", "method": {"name": "r²SCAN, with Bader's analysis of the density", "program": "our DFT code", "known_error": "In our tests on over 100 crystals, our DFT code's and VASP's mean charges of an element differed by 0.01 e in the median, and by about 0.3 e at most, in perchlorates, where our DFT code's match a calculation with all the electrons."}, "notes": ["Sites are numbered by element in the order of the structure's list, and are given only where an element's atoms differ by 0.05 e or more.", "A Bader charge is not an oxidation state: in a salt it's usually smaller, and in an alloy it also counts how the atoms share the space.", "Our own script averages the atoms' charges, and gives any maximum of the density on a bond between two like atoms of a non-metal or metalloid to those atoms.", "Electrons between the atoms, as in an electride, count as an atom's unless the density has a maximum there.", "The values leave out spin–orbit coupling."], "values": {"mean_charges_e": {"Y": 1.79, "Pt": -0.53, "Sb": 0.66, "P": 0.3}, "charges_of_unlike_sites_e": {"Pt1": -0.77, "Pt2": -0.69, "Pt3": -0.39}, "mean_basin_volumes_Å3": {"Y": 12.0, "Pt": 20.2, "Sb": 22.6, "P": 15.1}}, "structure": {"cell": {"a": 3.94, "c": 29.411}, "sites": [["Y", "2a", 0, 0, 0], ["Pt", "2b", 0, 0, 0.5], ["Pt", "4e", 0, 0, 0.3028], ["Pt", "8g", 0, 0.5, 0.0748], ["Sb", "4e", 0, 0, 0.2113], ["P", "4e", 0, 0, 0.381]], "relaxed_in": "r²SCAN", "starting_structure": "a calculated one from the Alexandria database"}, "ground_state": {"method": "r²SCAN", "program": "our DFT code", "energy_above_hull_meV_per_atom": 8, "magnetic_order": "none"}, "run_times": {"this_property": ["Our DFT code, r²SCAN single point with Bader charges (12 atoms, 400 k-points): 40 s on 4 vCPUs (AMD EPYC)."]}}